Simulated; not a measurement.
{"formula": "Ni2ZrSi", "space_group": "Cmcm", "property": "band gap", "method": {"name": "HSE06, without phonons or spin–orbit coupling", "program": "dft", "known_error": "In our tests HSE06 closed several narrow gaps, of up to 0.3 eV, and an optical one of 0.75 eV. A zero can also be false where the real crystal has a lower symmetry."}, "structure": {"cell": {"a": 3.683, "b": 9.332, "c": 6.352}, "sites": [["Ni", "8f", 0, 0.1415, 0.0529], ["Zr", "4c", 0, 0.4337, 0.25], ["Si", "4c", 0, 0.7184, 0.25]], "relaxed_in": "r²SCAN", "starting_structure": "a calculated one from the Alexandria database"}, "values": {"band_gap_eV": 0.0}, "ground_state": {"method": "r²SCAN", "program": "dft", "energy_above_hull_meV_per_atom": 67, "band_gap_eV": 0.0, "magnetic_order": "none"}, "run_times": {"this_property": ["HSE06 single point with band energies (8 atoms, 144 k-points, bands at 11 k-points): 32 s on 16 vCPUs (Intel Xeon)."]}}